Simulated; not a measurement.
{"formula": "HgCd4Po5", "space_group": "R3m", "property": "orbital make-up of the electronic states", "method": {"name": "r²SCAN+rVV10, with Löwdin's projections of the states", "program": "our DFT code", "known_error": "In our tests on 61 crystals, our DFT code and VASP agreed within 0.05 eV on a centre and 1 point on a share nine times in ten, but another choice of orbitals often changes a share by 10 to 60% of itself, and typically moves a centre by 0.1 eV, or by 0.3 for an early metal's d and 0.7 for a metal's p."}, "notes": ["Our DFT code projects the states on free atoms' orbitals, made orthogonal by Löwdin's method, and our own script averages over energy, so counts and shares are approximate.", "A shell's centre is the mean energy of the middle 80% of its filled states, over all its element's atoms, and its marks are the means around their 10% and 90% points. Its count includes its share of the bonds, so a formally empty shell has one too.", "In our tests against measurement (in arXiv:1505.05245 and arXiv:2007.11150), r²SCAN put the d states of Zn and Cd 1.6 to 3.2 eV too high.", "Energies are from the Fermi level, and states are counted down to −17 eV. A shell may have gaps between its marks, so its centre is a mean and needn't be a level. Weight in a distant band can pull a mark far out, and the centre too.", "Densities of states are of both spins, and are converged to about 5%, except beside narrow peaks and in dips. Those at the Fermi level are averaged over about 0.1 eV, so beside a steep edge they take in its tail.", "The rest of the states lies in shells that aren't named, such as most elements' outer s, or in no orbital, as between the atoms. Most metals' empty p shells aren't projected on, so their neighbours' counts and shares take in part of that weight.", "These states are calculated without spin–orbit coupling, which would split Hg 5d and Po 6p.", "The remaining notes are on the crystal's structure and ground state.", "Nearly all the compounds of Po from which the hull is built are copies of like elements' compounds, so a missing competing phase is likelier than usual."], "caution": "The crystal's structure or ground state is in some doubt; see the notes after the results.", "values": {"filled_shells": {"Hg 5d": {"electrons_per_atom": 10.0, "centre_eV": -6.9, "lower_mark_eV": -7.1, "upper_mark_eV": -6.5}, "Cd 4d": {"electrons_per_atom": 10.0, "centre_eV": -8.66, "lower_mark_eV": -8.8, "upper_mark_eV": -8.5}, "Po 6p": {"electrons_per_atom": 4.9, "centre_eV": -2.1, "lower_mark_eV": -4.6, "upper_mark_eV": -0.8}}, "states_at_the_fermi_level_per_eV_per_atom": 0.005, "mean_states_per_eV_per_atom_in_ranges_from_the_fermi_level": {"−1.5 to 0 eV": 0.65, "−0.3 to 0 eV": 0.13, "0 to 0.3 eV": 0.002, "0 to 1.5 eV": 0.052}, "shares_at_the_fermi_level_percent": {"Po 6p": 92, "Hg 5d": 4, "Cd 4d": 2, "the rest": 3}, "states_at_the_fermi_level_per_eV_per_atom_of_its_element": {"Hg 5d": 0.002, "Cd 4d": 0.0, "Po 6p": 0.01}}, "structure": {"cell": {"a": 4.747, "c": 58.07}, "sites": [["Hg", "3a", 0, 0, 0], ["Cd", "3a", 0, 0, 0.2], ["Cd", "3a", 0, 0, 0.4001], ["Cd", "3a", 0, 0, 0.5999], ["Cd", "3a", 0, 0, 0.8001], ["Po", "3a", 0, 0, 0.0502], ["Po", "3a", 0, 0, 0.2501], ["Po", "3a", 0, 0, 0.4501], ["Po", "3a", 0, 0, 0.6499], ["Po", "3a", 0, 0, 0.8501]], "relaxed_in": "r²SCAN+rVV10", "starting_structure": "a guess, made by putting other elements into another crystal's structure, with its cell estimated from like compounds, by learned potentials and a fit to DFT's volumes"}, "ground_state": {"method": "r²SCAN+rVV10", "program": "our DFT code", "energy_above_hull_meV_per_atom": 7, "magnetic_order": "none"}, "notes_on_the_results": {"notes": ["Within 1.5 eV of the Fermi level the density of states, per eV and atom and averaged over about 0.1 eV, is highest (1.08) at the lower end of that range. Within 1.5 eV of the Fermi level it is lowest (0.002) at +0.15 eV.", "The remaining notes are on the crystal's structure and ground state.", "The ground state's bands, in r²SCAN+rVV10, touch or overlap only slightly, and that functional can close a real gap."]}, "run_times": {"this_property": ["Our DFT code, r²SCAN+rVV10 single point with density of states (10 atoms, 9×9×9 k-mesh, 16×16×16 k-mesh for the density of states): 5.7 min on 16 vCPUs (Intel Xeon)."]}}